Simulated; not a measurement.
{"formula": "Ti2AlO", "space_group": "P6_3/mmc", "property": "orbital make-up of the electronic states", "method": {"name": "r²SCAN, with Löwdin's projections of the states", "program": "our DFT code", "known_error": "In our tests on 61 crystals, our DFT code and VASP agreed within 0.05 eV on a centre and 1 point on a share nine times in ten, but another choice of orbitals often changes a share by 10 to 60% of itself, and typically moves a centre by 0.1 eV, or by 0.3 for an early metal's d and 0.7 for a metal's p."}, "notes": ["Our DFT code projects the states on free atoms' orbitals, made orthogonal by Löwdin's method, and our own script averages over energy, so counts and shares are approximate.", "A shell's centre is the mean energy of the middle 80% of its filled states, over all its element's atoms, and its marks are the means around their 10% and 90% points. Its count includes its share of the bonds, so a formally empty shell has one too.", "What a shell has below the lowest energy that is counted, as in the 2s bands of N, O and F, is left out, so its count can be short.", "Energies are from the Fermi level, and states are counted down to −12 eV. A shell may have gaps between its marks, so its centre is a mean and needn't be a level. Weight in a distant band can pull a mark far out, and the centre too.", "Densities of states are of both spins, and are converged to about 5%, except beside narrow peaks and in dips. Those at the Fermi level are averaged over about 0.1 eV, so beside a steep edge they take in its tail.", "The rest of the states lies in shells that aren't named, such as most elements' outer s, or in no orbital, as between the atoms. Most metals' empty p shells aren't projected on, so their neighbours' counts and shares take in part of that weight."], "structure": {"cell": {"a": 2.892, "c": 14.132}, "sites": [["Ti", "4f", "1/3", "2/3", 0.5937], ["Al", "2c", "1/3", "2/3", 0.25], ["O", "2a", 0, 0, 0]], "relaxed_in": "r²SCAN", "starting_structure": "a calculated one, made by putting other elements into a structure from the Materials Project or the Crystallography Open Database and relaxing it with the learned potential PET-OMat"}, "values": {"filled_shells": {"Ti 3d": {"electrons_per_atom": 2.8, "centre_eV": -1.83, "lower_mark_eV": -7.1, "upper_mark_eV": -0.2}, "Al 3p": {"electrons_per_atom": 2.3, "centre_eV": -3.05, "lower_mark_eV": -6.8, "upper_mark_eV": -1.0}, "O 2p": {"electrons_per_atom": 4.9, "centre_eV": -7.23, "lower_mark_eV": -8.3, "upper_mark_eV": -5.9}}, "states_at_the_fermi_level_per_eV_per_atom": 0.6, "mean_states_per_eV_per_atom_in_ranges_from_the_fermi_level": {"−1.5 to 0 eV": 0.73, "−0.3 to 0 eV": 0.86, "0 to 0.3 eV": 0.4, "0 to 1.5 eV": 0.54}, "shares_at_the_fermi_level_percent": {"Ti 3d": 86, "O 2p": 6, "Al 3p": 4, "the rest": 4}, "states_at_the_fermi_level_per_eV_per_atom_of_its_element": {"Ti 3d": 1.03, "Al 3p": 0.084, "O 2p": 0.15}}, "ground_state": {"method": "r²SCAN", "program": "our DFT code", "energy_above_hull_meV_per_atom": 64, "magnetic_order": "none"}, "notes_on_the_results": {"notes": ["Within 1.5 eV of the Fermi level the density of states, per eV and atom and averaged over about 0.1 eV, is highest (1.33) at +1.20 eV. It stays above half of that from +1.02 to +1.43 eV. Within 1.5 eV of the Fermi level it is lowest (0.17) at +0.55 eV."]}, "run_times": {"this_property": ["Our DFT code, r²SCAN single point with density of states (8 atoms, 588 k-points, 3,380-point k-mesh for the density of states): 17 s on 4 vCPUs (AMD EPYC)."]}}